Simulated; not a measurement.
{"material": "amorphous SiO₂/largely crystalline HfO₂ with an oxide layer of 75% Tl and 25% Al", "family": "dipole layers between amorphous silica and largely crystalline hafnia", "design": {"dopant": "Al", "codopant": "Tl", "share": 75}, "added_cations_1e14_per_cm2": {"Al": 1.81, "Tl": 5.44}, "method": "Learned potentials made this structure. NEP89 quenched the two films, and PET-MAD relaxed them, and then, with every mass set to 25 u, melted the middle of the stack at 5000 K, held it at 3200 K for 4.5 ps, cooled it to 1400 K in 9 ps and then to 100 K, and relaxed it. r²SCAN at 500 eV (PAW, Γ point, dipole correction) then relaxed it for up to 12 steps, towards 0.12 eV/Å. Atoms tagged 0 stayed where the potentials put them, and those tagged 2 moved as one body. The undoped stacks' and crystalline oxides' values were calculated beforehand in the DFT code, with the same PAW files. A threshold shift is the vacuum step of a blank, which is the same stack with a layer of HfO₂, less this stack's.", "check_against_measurements": "This method missed its check: for six elements, differences between mean shifts were 0.32 V off, where 0.25 was allowed and predicting no change gives 0.44. That supports a large change's direction, and not its size. The other quantities are unchecked. Measured with Al alone, in other stacks: +40 mV for each 10¹⁴/cm² (Suarez-Segovia et al., IEEE Electron Device Letters), and +0.12 V for 0.56 nm of its oxide (Zheng et al., IEEE Transactions on Electron Devices, 2022). No measured shift was compared for Tl.", "limits": "There is no silicon channel, gate metal or fixed charge, and the layer was put at the interface by hand. The potentials have no explicit long-range electrostatics. PET-MAD's energies favour large dipoles more than r²SCAN's do, so it probably exaggerates differences between layers. The slab's free faces can set its gap. The melt's height is fixed by an assumed volume for each oxide, which the added thickness mostly repeats.", "note": "This is one small glass. Its step scatters from glass to glass by 0.6 to 1.2 V, depending on the layer, so only the mean of many is a prediction. A state's shares are as the DFT code divides it among the atoms, and another division would give other shares.", "zero_of_the_shifts": "The blank only adds HfO₂ to HfO₂, which should shift nothing, yet its vacuum step lies 0.26 ± 0.05 V from that of the stack with no layer, for an unknown cause. So the zero of these shifts is unsure by about that much, and those from the blank were mostly more negative than the measured ones.", "threshold_shift_of_all_cells_V": {"mean": -1.077, "standard_error": 0.091, "cells": 123, "mean_from_the_stack_with_no_layer": -0.815}, "r2SCAN": {"vacuum_step_hafnia_less_silica_eV": -0.069, "slab_gap_eV": 3.018, "highest_filled_state_shares": {"O": 0.6, "Si": 0.0, "Hf": 0.04, "Al": 0.0, "Tl": 0.36}, "lowest_empty_state_shares": {"O": 0.46, "Si": 0.25, "Hf": 0.02, "Al": 0.0, "Tl": 0.26}, "threshold_shift_V": -1.575, "largest_force_left_eV_per_angstrom": 0.078, "dopants": {"Al": {"effective_coordination_number": 3.95, "oxygen_bond_angstrom": 1.757, "share_of_its_oxygens_on_Si": 0.14, "share_of_its_oxygens_on_Hf": 0.71}, "Tl": {"effective_coordination_number": 3.87, "oxygen_bond_angstrom": 2.648, "share_of_its_oxygens_on_Si": 0.64, "share_of_its_oxygens_on_Hf": 0.32}}, "Si_O_Si_bridges": 45, "oxygens_on_one_Si": 6, "O_O_bonds": 0}, "structure_from_the_learned_potentials": {"cell_angstrom": [10.5, 10.5, 29.0], "elements": "O O O O O O Si Si Si O O O Si O Si Si Si Si O O O O O Si O O O Si O O Si O O O Si O O O Si O O Si O O O O O Si Si O Si O O O O O Si O O Si O Si O Si Si Si O O Si O O O O Hf Hf O Hf Hf O O Hf O O O Hf O O O O O O O Hf O Hf O O O O O Hf Hf O O O Hf Hf Hf O Hf O Hf O O O Hf O Hf O O O O O Hf O O O O O Hf O O Hf O Hf O O O Hf O O Hf Hf O O Al Al Tl O Tl Tl O Tl O O Tl O Tl", "tags": "11001100000011010001100001110101101101101100000100001011100001010101011112222112122221212122212121222122211211112112121221211112221211111111221211111111111111", "positions_angstrom": [[2.054, 5.981, 12.408], [3.574, 4.979, 10.528], [2.245, 6.961, 6.004], [9.739, 0.756, 5.218], [0.892, 1.172, 11.22], [7.696, 8.277, 11.996], [4.377, 3.445, 6.786], [8.325, 4.834, 6.566], [2.793, 5.748, 6.933], [3.972, 4.904, 6.153], [1.731, 2.239, 8.856], [9.006, 8.667, 5.545], [3.907, 0.593, 11.481], [2.678, 10.072, 11.637], [6.05, 4.673, 8.794], [8.298, 9.434, 11.196], [5.438, 9.182, 6.622], [8.047, 7.608, 6.343], [8.058, 1.578, 6.988], [3.41, 1.9, 10.668], [3.463, 7.517, 10.802], [2.16, 9.079, 7.755], [0.265, 2.458, 6.794], [9.608, 6.411, 8.577], [4.755, 3.789, 8.346], [7.12, 4.09, 9.859], [3.33, 7.898, 13.608], [0.976, 9.954, 11.345], [3.973, 8.956, 5.947], [7.341, 5.487, 12.11], [6.451, 1.424, 6.866], [9.128, 3.657, 11.466], [3.33, 3.655, 12.875], [10.213, 9.863, 7.425], [8.202, 4.802, 10.891], [1.455, 3.685, 11.1], [1.187, 9.284, 5.347], [5.544, 6.106, 9.41], [4.589, 2.73, 13.363], [9.506, 5.06, 7.679], [9.12, 5.977, 10.088], [2.62, 4.601, 11.773], [5.422, 9.258, 8.265], [1.712, 4.614, 7.404], [3.032, 2.526, 6.672], [6.487, 8.022, 6.216], [5.645, 2.652, 6.154], [3.961, 6.354, 9.755], [9.346, 2.083, 6.128], [3.34, 6.514, 8.245], [2.411, 8.58, 6.219], [6.914, 4.845, 7.413], [7.531, 10.096, 9.914], [8.411, 7.38, 7.951], [0.682, 9.564, 9.804], [9.679, 10.053, 11.683], [1.849, 2.249, 10.467], [0.404, 7.352, 8.348], [8.251, 6.157, 5.629], [1.647, 2.975, 7.427], [6.047, 0.08, 6.062], [2.556, 7.569, 12.216], [5.942, 1.275, 8.399], [6.479, 4.824, 13.348], [10.173, 9.781, 5.804], [5.984, 10.383, 9.299], [8.738, 3.546, 5.644], [5.11, 10.431, 10.632], [0.667, 8.96, 8.369], [5.146, 5.653, 13.714], [1.116, 8.403, 12.079], [4.462, 1.176, 12.881], [2.578, 6.104, 16.156], [2.071, 4.56, 22.25], [9.068, 4.554, 22.256], [0.319, 0.418, 21.958], [0.324, 7.143, 23.351], [5.386, 5.562, 18.308], [3.898, 4.052, 17.852], [7.322, 5.669, 21.971], [0.161, 8.469, 19.577], [7.322, 0.42, 21.965], [5.573, 6.0, 23.782], [0.303, 3.14, 21.767], [3.82, 1.89, 23.351], [8.889, 4.528, 20.153], [2.069, 0.75, 23.768], [9.145, 3.068, 16.067], [5.568, 3.188, 23.736], [2.096, 9.252, 20.063], [2.079, 8.443, 23.714], [3.838, 8.392, 21.763], [0.315, 1.892, 23.35], [0.24, 4.122, 18.191], [3.829, 7.145, 23.351], [5.764, 1.893, 19.55], [9.075, 8.44, 23.728], [7.14, 4.275, 17.866], [2.075, 6.003, 23.774], [2.062, 3.19, 23.717], [5.574, 9.805, 22.247], [9.41, 5.678, 18.601], [9.071, 0.745, 23.776], [3.824, 0.42, 21.956], [5.579, 8.442, 23.726], [7.35, 8.747, 19.565], [4.058, 8.301, 19.581], [5.574, 4.554, 22.259], [5.942, 7.197, 19.293], [3.192, 2.332, 16.296], [1.667, 3.572, 16.185], [4.072, 6.632, 15.047], [5.566, 0.745, 23.774], [3.705, 9.328, 17.986], [0.678, 1.64, 17.891], [7.318, 1.891, 23.358], [5.561, 9.592, 20.156], [9.07, 9.804, 22.249], [9.028, 2.007, 19.568], [9.077, 5.998, 23.78], [3.828, 3.141, 21.77], [3.533, 6.446, 18.84], [3.826, 5.667, 21.966], [2.157, 0.139, 18.302], [2.126, 1.486, 19.989], [5.494, 4.398, 20.075], [2.341, 0.587, 16.1], [9.062, 3.188, 23.734], [7.316, 3.138, 21.773], [2.072, 9.809, 22.243], [8.859, 7.338, 19.449], [0.32, 5.666, 21.965], [3.926, 2.805, 19.66], [8.857, 5.897, 16.722], [0.456, 2.625, 19.713], [5.427, 6.537, 16.48], [3.671, 1.574, 18.056], [0.734, 6.6, 18.748], [2.133, 5.249, 17.945], [0.592, 9.38, 17.904], [0.318, 8.391, 21.765], [7.326, 7.145, 23.358], [7.37, 3.028, 19.659], [7.328, 8.389, 21.768], [9.124, 9.692, 20.167], [0.164, 2.931, 16.834], [8.037, 4.411, 16.238], [5.959, 0.533, 17.142], [7.41, 4.643, 14.636], [9.265, 2.308, 13.491], [7.685, 7.997, 15.8], [4.579, 2.738, 14.961], [9.507, 6.897, 13.154], [2.129, 4.135, 19.95], [7.389, 9.26, 17.718], [9.22, 1.973, 9.666], [5.988, 3.345, 12.812], [0.933, 9.238, 15.445]]}, "structure_after_r2SCAN": {"cell_angstrom": [10.5, 10.5, 29.0], "elements": "O O O O O O Si Si Si O O O Si O Si Si Si Si O O O O O Si O O O Si O O Si O O O Si O O O Si O O Si O O O O O Si Si O Si O O O O O Si O O Si O Si O Si Si Si O O Si O O O O Hf Hf O Hf Hf O O Hf O O O Hf O O O O O O O Hf O Hf O O O O O Hf Hf O O O Hf Hf Hf O Hf O Hf O O O Hf O Hf O O O O O Hf O O O O O Hf O O Hf O Hf O O O Hf O O Hf Hf O O Al Al Tl O Tl Tl O Tl O O Tl O Tl", "tags": "11001100000011010001100001110101101101101100000100001011100001010101011112222112122221212122212121222122211211112112121221211112221211111111221211111111111111", "positions_angstrom": [[2.084, 6.092, 12.377], [3.613, 5.036, 10.55], [2.245, 6.961, 6.004], [9.739, 0.756, 5.218], [0.857, 1.252, 11.212], [7.585, 8.442, 12.157], [4.377, 3.445, 6.786], [8.325, 4.834, 6.566], [2.793, 5.748, 6.933], [3.972, 4.904, 6.153], [1.731, 2.239, 8.856], [9.006, 8.667, 5.545], [3.886, 0.662, 11.471], [2.638, 10.167, 11.636], [6.05, 4.673, 8.794], [8.238, 9.493, 11.262], [5.438, 9.182, 6.622], [8.047, 7.608, 6.343], [8.058, 1.578, 6.988], [3.389, 1.976, 10.675], [3.453, 7.596, 10.704], [2.16, 9.079, 7.755], [0.265, 2.458, 6.794], [9.608, 6.411, 8.577], [4.755, 3.789, 8.346], [7.137, 4.117, 9.854], [3.389, 8.159, 13.41], [0.939, 10.028, 11.314], [3.973, 8.956, 5.947], [7.258, 5.685, 11.988], [6.451, 1.424, 6.866], [9.047, 3.758, 11.599], [3.264, 3.687, 12.849], [10.213, 9.863, 7.425], [8.178, 4.883, 10.903], [1.444, 3.79, 11.031], [1.187, 9.284, 5.347], [5.557, 6.124, 9.377], [4.601, 2.843, 13.262], [9.506, 5.06, 7.679], [9.143, 5.995, 10.084], [2.601, 4.684, 11.758], [5.422, 9.258, 8.265], [1.712, 4.614, 7.404], [3.032, 2.526, 6.672], [6.487, 8.022, 6.216], [5.645, 2.652, 6.154], [3.982, 6.389, 9.739], [9.346, 2.083, 6.128], [3.34, 6.514, 8.245], [2.411, 8.58, 6.219], [6.914, 4.845, 7.413], [7.493, 10.11, 9.94], [8.411, 7.38, 7.951], [0.699, 9.643, 9.764], [9.659, 10.093, 11.634], [1.829, 2.32, 10.468], [0.404, 7.352, 8.348], [8.251, 6.157, 5.629], [1.647, 2.975, 7.427], [6.047, 0.08, 6.062], [2.553, 7.687, 12.112], [5.942, 1.275, 8.399], [6.378, 5.019, 13.201], [10.173, 9.781, 5.804], [5.962, 10.389, 9.304], [8.738, 3.546, 5.644], [5.054, 10.464, 10.605], [0.667, 8.96, 8.369], [5.029, 5.81, 13.568], [1.088, 8.46, 11.997], [4.52, 1.268, 12.834], [2.632, 6.583, 15.98], [2.176, 5.108, 22.006], [9.173, 5.102, 22.012], [0.424, 0.967, 21.714], [0.43, 7.692, 23.107], [5.462, 6.07, 18.115], [3.971, 4.542, 17.635], [7.427, 6.217, 21.727], [0.244, 8.975, 19.344], [7.427, 0.968, 21.721], [5.679, 6.548, 23.538], [0.409, 3.689, 21.523], [3.926, 2.439, 23.107], [8.998, 5.082, 19.9], [2.174, 1.299, 23.524], [9.226, 3.51, 15.834], [5.673, 3.736, 23.491], [2.192, 9.78, 19.821], [2.184, 8.992, 23.47], [3.943, 8.941, 21.518], [0.42, 2.44, 23.106], [0.321, 4.645, 17.923], [3.934, 7.694, 23.106], [5.88, 2.432, 19.354], [9.18, 8.989, 23.484], [7.262, 4.791, 17.661], [2.18, 6.552, 23.53], [2.168, 3.738, 23.473], [5.68, 10.354, 22.002], [9.466, 6.19, 18.306], [9.176, 1.294, 23.532], [3.929, 0.968, 21.712], [5.684, 8.99, 23.482], [7.443, 9.267, 19.316], [4.172, 8.826, 19.357], [5.679, 5.103, 22.014], [6.036, 7.72, 19.042], [3.22, 2.799, 16.11], [1.734, 4.056, 15.848], [4.132, 6.995, 14.876], [5.671, 1.294, 23.53], [3.795, 9.806, 17.749], [0.852, 2.196, 17.644], [7.423, 2.44, 23.114], [5.665, 10.125, 19.906], [9.175, 10.353, 22.005], [9.142, 2.55, 19.301], [9.182, 6.546, 23.536], [3.934, 3.689, 21.525], [3.631, 6.955, 18.645], [3.931, 6.216, 21.722], [2.279, 0.618, 18.087], [2.242, 2.017, 19.762], [5.599, 4.93, 19.842], [2.41, 1.046, 15.876], [9.167, 3.737, 23.49], [7.422, 3.687, 21.529], [2.178, 10.358, 21.998], [8.941, 7.864, 19.132], [0.426, 6.214, 21.721], [4.034, 3.29, 19.428], [8.934, 6.344, 16.388], [0.574, 3.162, 19.478], [5.543, 6.976, 16.249], [3.818, 2.031, 17.826], [0.795, 7.116, 18.508], [2.213, 5.775, 17.791], [0.672, 9.904, 17.671], [0.424, 8.939, 21.521], [7.432, 7.694, 23.113], [7.492, 3.568, 19.448], [7.433, 8.938, 21.524], [9.219, 10.208, 19.911], [0.272, 3.453, 16.573], [8.092, 4.837, 16.029], [6.277, 1.269, 16.967], [7.324, 4.846, 14.48], [8.601, 2.355, 13.621], [7.622, 8.51, 15.548], [4.723, 2.922, 14.851], [9.564, 6.919, 13.309], [2.212, 4.666, 19.711], [7.439, 9.771, 17.459], [9.176, 2.049, 9.799], [5.932, 3.531, 12.63], [0.813, 9.924, 15.246]]}, "run_times": ["melt and quench of 2 cells with the learned potential PET-MAD, 64 runs (158 atoms): 2,006 to 5,754 s each on 4 vCPUs (AMD EPYC, Intel Xeon).", "r²SCAN relaxation, 123 runs (158 atoms): 98 to 1,261 s each on 16 vCPUs (AMD EPYC, Intel Xeon).", "HSE06 single point, 4 runs (158 atoms): 378 to 661 s each on 16 vCPUs (AMD EPYC, Intel Xeon)."]}